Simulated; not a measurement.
{"formula": "Mg6Pt2Au", "space_group": "P-3m1", "property": "optical response and colour of a metal", "method": {"name": "r²SCAN", "program": "dft", "known_error": "In our tests on 21 metals, its reflectance near 633 nm missed the measured one by 4 percentage points in the median, but by 19 to 28 in copper, TiN and AuAl₂, and in an earlier test by 38 in VN."}, "notes": ["The spectrum is that of independent particles, without local fields or spin–orbit coupling. The free electrons' damping isn't calculated, but taken as 0.1 eV. The transitions between bands are smeared by 0.1 eV, and their lifetimes, which would smooth peaks and dips, are left out.", "A reflectance is a flat surface's at normal incidence, and the colour is that of its mirror reflection in daylight. They and ε are means over polarisations. The film is free-standing and has that mean ε, and the sunlight is AM1.5G. The sphere is far smaller than the wavelength, and a value for a range is a mean over photon energy.", "The lowest plasmon is taken as the first energy at which ε₁ rises through zero with an ε₂ under 2, or under 5 if that zero is sharp. The strongest peak of energy loss can lie far higher. Over 8 eV ε₁ often grazes zero, so the plasmon can be many eV wide, and another zero could have counted. Its energy hasn't been tested against measurement."], "structure": {"cell": {"a": 4.58, "c": 8.922}, "sites": [["Mg", "2c", 0, 0, 0.294], ["Mg", "2d", "1/3", "2/3", 0.0939], ["Mg", "2d", "1/3", "2/3", 0.429], ["Pt", "2d", "1/3", "2/3", 0.7266], ["Au", "1a", 0, 0, 0]], "relaxed_in": "r²SCAN", "starting_structure": "a calculated one from the Alexandria database"}, "values": {"unscreened_plasma_energy_of_free_electrons_eV": 5.9, "least_unscreened_plasma_energy_over_polarisations_eV": 4.58, "polarisation_of_plasmon_and_onset": "across c", "lowest_plasmon_eV": 12.54, "interband_onset_eV": null, "reflectance_percent": {"450 nm": 64, "550 nm": 70, "633 nm": 75, "650 nm": 75}, "permittivity_at_633_nm": {"ε1": -16, "ε2": 15}, "interband_ε2": {"0.5 eV": 70, "0.75 eV": 47, "1 eV": 41, "1.25 eV": 34, "1.5 eV": 26, "2 eV": 13, "3 eV": 7.2, "5 eV": 3.5}, "plasmonic_quality_−ε1/ε2_at_633_nm": 1.1, "colour_CIELAB": {"L*": 87, "a*": 1, "b*": 5, "C*": 5}, "sunlight_absorbed_by_an_opaque_piece_percent": 26, "daylight_through_a_10_nm_film_percent": 30, "width_of_hyperbolic_range_eV": 0.0, "absorption_of_a_small_sphere_in_water_um2_per_um3": {"400 to 700 nm": 21, "700 to 1350 nm": 3.1}, "mean_interband_ε2_from_800_to_2500_nm": 41}, "ground_state": {"method": "r²SCAN", "program": "dft", "energy_above_hull_meV_per_atom": 66, "magnetic_order": "none"}, "notes_on_the_results": {"notes": ["The free electrons' plasma energy is 5.90 eV (6.5 across c and 4.6 along c). The plasmon is given for light polarised across c, where the crystal conducts best. With the transitions between bands, the lowest plasmon lies at 12.54 eV, where that polarisation's ε₁ rises through zero and ε₂, with the free electrons' part, is 1.1.", "For light polarised across c, the ε₂ of the transitions between bands is already over 1 at 0.3 eV, the lowest energy that is looked at, so no onset is given. A clear window, in which it stays under 1 just above the plasmon, is looked for only where the plasmon lies under 5 eV.", "At 633 nm, depending on the polarisation, it reflects 77% across c and 70% along c, a contrast of 6 points by the unrounded values.", "The absorption of a small sphere of it in water has no strong, clear peak between 0.5 and 5 eV, but rises to 141 μm² per μm³ by 5 eV. The sphere's plasmon needs ε₁ near −3.5 and a small ε₂."]}, "run_times": {"this_property": ["r²SCAN single point with independent-particle optics (9 atoms, 450 k-points, 118 bands, k·p interpolation between the k-points): 91 s on 4 vCPUs (AMD EPYC)."]}}